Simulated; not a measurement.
{"formula": "Ni3S4", "space_group": "Fd-3m", "property": "orbital make-up of the electronic states", "method": {"name": "r²SCAN, with Löwdin's projections of the states", "program": "our DFT code", "known_error": "In our tests on 61 crystals, our DFT code and VASP agreed within 0.05 eV on a centre and 1 point on a share nine times in ten, but another choice of orbitals often changes a share by 10 to 60% of itself, and typically moves a centre by 0.1 eV, or by 0.3 for an early metal's d and 0.7 for a metal's p."}, "notes": ["Our DFT code projects the states on free atoms' orbitals, made orthogonal by Löwdin's method, and our own script averages over energy, so counts and shares are approximate.", "A shell's centre is the mean energy of the middle 80% of its filled states, over all its element's atoms, and its marks are the means around their 10% and 90% points. Its count includes its share of the bonds, so a formally empty shell has one too.", "Energies are from the Fermi level, and states are counted down to −12 eV, or −17 for S 3p. A shell may have gaps between its marks, so its centre is a mean and needn't be a level. Weight in a distant band can pull a mark far out, and the centre too.", "Densities of states are of both spins, and are converged to about 5%, except beside narrow peaks and in dips. Those at the Fermi level are averaged over about 0.1 eV, so beside a steep edge they take in its tail.", "The rest of the states lies in shells that aren't named, such as most elements' outer s, or in no orbital, as between the atoms. Most metals' empty p shells aren't projected on, so their neighbours' counts and shares take in part of that weight.", "The remaining notes are on the crystal's structure and ground state.", "Without a U, r²SCAN can turn an insulating sulfide or selenide with moments into a metal, as r²SCAN did GaV₄S₈ in our tests, though most such metals had no gap in HSE06 either."], "caution": "The crystal's structure or ground state is in some doubt; see the notes after the results.", "structure": {"origin_choice": 2, "cell": {"a": 9.42}, "sites": [["Ni", "8a", 0.125, 0.125, 0.125], ["Ni", "16d", 0.5, 0.5, 0.5], ["S", "32e", 0.2582, 0.2582, 0.2582]], "relaxed_in": "r²SCAN", "starting_structure": "a measured one from the Crystallography Open Database"}, "values": {"filled_shells": {"Ni 3d": {"electrons_per_atom": 8.6, "centre_eV": -2.82, "lower_mark_eV": -5.1, "upper_mark_eV": -1.2}, "S 3p": {"electrons_per_atom": 4.6, "centre_eV": -4.48, "lower_mark_eV": -6.8, "upper_mark_eV": -1.4}}, "states_at_the_fermi_level_per_eV_per_atom": 0.41, "mean_states_per_eV_per_atom_in_ranges_from_the_fermi_level": {"−1.5 to 0 eV": 0.59, "−0.3 to 0 eV": 0.38, "0 to 0.3 eV": 0.56, "0 to 1.5 eV": 0.7}, "shares_at_the_fermi_level_percent": {"Ni 3d": 47, "S 3p": 47, "the rest": 6}, "states_at_the_fermi_level_per_eV_per_atom_of_its_element": {"Ni 3d": 0.45, "S 3p": 0.33}}, "ground_state": {"method": "r²SCAN", "program": "our DFT code", "energy_above_hull_meV_per_atom": 0, "magnetic_order": "ferrimagnetic"}, "notes_on_the_results": {"notes": ["Within 1.5 eV of the Fermi level the density of states, per eV and atom and averaged over about 0.1 eV, is highest (1.06) at −1.45 eV. Within 1.5 eV of the Fermi level it is lowest (0.38) at −0.05 eV.", "The remaining notes are on the crystal's structure and ground state.", "DFT often gives a metal weak moments that the real one lacks, so this one's may not be real."]}, "run_times": {"this_property": ["Our DFT code, r²SCAN single point with density of states (14 atoms, 7×7×7 k-mesh, 12×12×12 k-mesh for the density of states, spin-polarised): 24 s on 16 vCPUs (AMD EPYC)."]}}